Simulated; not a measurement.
{"formula": "Y6NiRu5", "space_group": "Immm", "property": "Mössbauer parameters", "of": {"nucleus": "99Ru"}, "method": {"name": "r²SCAN", "program": "dft", "known_error": "In our tests its isomer shifts missed 11 measured ones by 0.06 mm/s on average, of a range of 1.9."}, "notes": ["The parameters are for atoms at rest. Velocities are for the γ ray of 89.4 keV. The coupling is eQVzz, for the excited level's tabulated quadrupole moment Q of +231 mb (Stone, IAEA, INDC(NDS)-0833, 2021). A site's number counts its element's sites in the structure's order.", "The hyperfine field rests on the calculated magnetic order, leaves out its orbital and dipolar parts, which can be as large, and isn't given as a value. In our tests on two oxides, with parallel spins, it was 0.9 and 2.9 times the measured one.", "The isomer shift is against Ru metal, from the density at the nucleus by a straight line that is fitted to the measured shifts of 11 sites. Four of those are complex ions, which we calculated in salts of our own choice. We haven't compared this nucleus's calculated couplings with measured ones.", "The gradients are those of the magnetic state, whose order, uneven filling of the orbitals or slight distortion can give a site a gradient or an asymmetry that the structure's symmetry forbids."], "caution": "The crystal's structure or ground state is in some doubt; see the notes after the results.", "structure": {"cell": {"a": 4.797, "b": 6.778, "c": 14.363}, "sites": [["Y", "4g", 0, 0.2517, 0], ["Y", "8l", 0, 0.2489, 0.3326], ["Ni", "2b", 0, 0.5, 0.5], ["Ru", "2c", 0.5, 0.5, 0], ["Ru", "4i", 0, 0, 0.1661], ["Ru", "4j", 0.5, 0, 0.3344]], "relaxed_in": "r²SCAN", "starting_structure": "a guess, made by putting other elements into a known structure and scaling its cell"}, "values": {"sites": {"Ru1": {"isomer_shift_mm_per_s": -0.16, "quadrupole_coupling_mm_per_s": 0.31, "Vzz_1e21_V_per_m2": 3.99, "asymmetry": 0.07, "Vzz_axis": "along b", "contact_hyperfine_field_T": null}, "Ru2": {"isomer_shift_mm_per_s": -0.16, "quadrupole_coupling_mm_per_s": -0.17, "Vzz_1e21_V_per_m2": -2.14, "asymmetry": 0.27, "Vzz_axis": "along b", "contact_hyperfine_field_T": null}, "Ru3": {"isomer_shift_mm_per_s": -0.2, "quadrupole_coupling_mm_per_s": -0.02, "contact_hyperfine_field_T": null}}, "mean_isomer_shift_mm_per_s": -0.17}, "ground_state": {"method": "r²SCAN", "program": "dft", "energy_above_hull_meV_per_atom": 22, "magnetic_order": "antiferromagnetic", "kind_of_order_is_decided_in_this_method": false}, "notes_on_the_results": {"notes": ["At Ru1, a coarser mesh of k-points changes the quadrupole coupling by 0.02 mm/s.", "At Ru1 the calculation gives a contact hyperfine field of size 8.2 T.", "At Ru2 the calculation gives a contact hyperfine field of size 3.3 T.", "At Ru3, a coarser mesh of k-points changes the quadrupole coupling by 0.01 mm/s.", "So its gradient, in 10²¹ V/m², isn't given as a value: Vzz = −0.29 along b and η = 0.15.", "At Ru3 the calculation gives a contact hyperfine field of size 0.3 T.", "By Löwdin's projections, Ru1's d orbitals hold 7.58 electrons, and dxy + dx²−y² − (dxz + dyz)/2 − dz² is −0.03, with z along the axis of Vzz; Ru2's d orbitals hold 7.60 electrons, and dxy + dx²−y² − (dxz + dyz)/2 − dz² is +0.01, with z along the axis of Vzz; Ru3's d orbitals hold 7.56 electrons, and dxy + dx²−y² − (dxz + dyz)/2 − dz² is −0.01, with z along the axis of Vzz. These counts move charge from anions to cations, so they compare only between sites with like neighbours, and to about 0.03 electron. A positive imbalance makes Vzz more positive, but uneven p orbitals, which aren't counted, often outweigh it.", "The remaining notes are on the crystal's structure and ground state.", "The magnetic order is undecided, since the lowest states are too close to rank with confidence. Only some starts reach its moments, and DFT often gives such a metal moments that the real one lacks, so this one's may not be real."]}, "run_times": {"this_property": ["r²SCAN single point with electric field gradients, 2 runs (24 atoms, spin-polarised): 61 s (216 k-points) and 1.7 min (420 k-points) on 16 vCPUs (AMD EPYC).", "r²SCAN single point (24 atoms, 216 k-points, spin-polarised): 2.5 min on 16 vCPUs (Intel Xeon).", "Together these used 83 vCPU-minutes."]}}